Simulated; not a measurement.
{"formula": "BaSn2S3", "space_group": "P2_1/m", "property": "lattice thermal conductivity", "of": {"temperature_K": 300}, "method": {"name": "the phonons' Boltzmann equation with three-phonon, four-phonon and isotope scattering, and wave-like tunnelling between branches, on forces from r²SCAN+rVV10", "program": "The DFT code, phono3py 4.13 and FourPhonon 1.3, with our own scripts for the force constants", "known_error": "In our test of r²SCAN near 300 K on 44 crystals that are bonded in three dimensions, it lay typically 13% above single crystals' measured values and 50% above polycrystals', and one in ten was off by a factor of 2."}, "notes": ["The conductivity is a mean over directions, for the perfect lattice as it is at 0 K, whether or not that survives to this temperature.", "The force constants were fitted to the forces in 70 randomly displaced supercells, with Born charges found by perturbation theory with r²SCAN.", "The strongest bonds set the cubic forces' share, which says little of a loosely held atom.", "The carriers' medians are weighted by the heat that each mode carries, and that of the free path needn't be the product of the other two. These medians follow whichever modes still carry the heat, so more scattering can raise them.", "Branches are counted from the lowest at each wavevector.", "The phonons' mesh has 135 wavevectors, and a listed mode's share of the heat is that of all its equivalent wavevectors together. The modes nearest Γ also stand for the longer waves that the mesh misses, so their shares, and those of the lowest frequencies, depend on the mesh.", "Tunnelling between branches is in the conductivity, and is left out of the shares of the heat and of the medians.", "An element's sites are numbered in the order in which the structure lists them.", "Wavevectors q are in the reciprocal axes of the conventional cell.", "The values leave out spin–orbit coupling.", "The remaining notes are on the crystal's structure and ground state.", "The gap in r²SCAN+rVV10 is typically 20 to 30% too narrow, by our tests."], "caution": "The crystal's structure or ground state is in some doubt; see the notes after the results.", "structure": {"cell": {"a": 6.162, "b": 13.522, "c": 11.844, "beta": 100.9}, "sites": [["Ba", "2e", 0.1207, 0.25, 0.476], ["Ba", "4f", 0.2067, 0.0782, 0.871], ["Sn", "2e", 0.6169, 0.25, 0.7933], ["Sn", "2e", 0.8427, 0.25, 0.1009], ["Sn", "4f", 0.2212, 0.5511, 0.4488], ["Sn", "4f", 0.4547, 0.1142, 0.2266], ["S", "2e", 0.2484, 0.25, 0.0701], ["S", "2e", 0.5725, 0.25, 0.3785], ["S", "2e", 0.9597, 0.25, 0.7174], ["S", "4f", 0.0876, 0.0792, 0.2897], ["S", "4f", 0.2576, 0.6069, 0.0505], ["S", "4f", 0.408, 0.0714, 0.6138]], "relaxed_in": "r²SCAN+rVV10", "starting_structure": "a measured one from the Crystallography Open Database"}, "values": {"conductivity_W_per_m_K": 0.94, "conductivity_by_axis_W_per_m_K": {"a": 0.99, "b": 0.92, "c": 0.91}, "isotopically_pure_conductivity_W_per_m_K": 0.95, "conductivity_in_100_nm_grains_W_per_m_K": 0.73, "conductivity_by_axis_within_one_100_nm_grain_W_per_m_K": {"a": 0.75, "b": 0.75, "c": 0.68}, "frequency_below_which_heat_is_carried_in_100_nm_grains_cm-1": {"50%": 29, "90%": 87}, "percent_of_heat_by_the_lowest_three_branches_in_100_nm_grains": 58, "lattice_thermal_diffusivity_mm2_per_s": 0.65, "isochoric_heat_capacity_MJ_per_m3_K": 1.46, "heat_carriers": {"median_free_path_nm": 28, "median_speed_km_per_s": 1.9, "median_lifetime_ps": 14, "percent_of_heat_capacity_that_carries_half_the_heat": 0.39}, "frequency_below_which_heat_is_carried_cm-1": {"50%": 24, "90%": 75}, "percent_of_heat_by_frequency_cm-1": {"0 to 20": 35, "20 to 30": 29, "30 to 40": 13, "40 to 50": 6, "50 to 60": 4, "60 to 70": 2, "70 to 80": 2, "80 to 90": 3, "90 to 100": 2, "over 100": 5}, "percent_of_heat_by_branch": {"1": 30, "2": 21, "3": 17, "4": 3, "5": 2, "6": 3, "7 to 108": 23}, "modes_that_carry_the_most_heat": [{"branch": 3, "at": "q = (0, 0, 1/5)", "equivalent_wavevectors": 2, "frequency_cm-1": 19, "speed_km_per_s": 3.3, "lifetime_ps": 40, "percent_of_heat": 5.4}, {"branch": 3, "at": "q = (1/9, 0, 0)", "equivalent_wavevectors": 2, "frequency_cm-1": 23, "speed_km_per_s": 3.6, "lifetime_ps": 24, "percent_of_heat": 4.3}, {"branch": 1, "at": "q = (1/9, 0, 0)", "equivalent_wavevectors": 2, "frequency_cm-1": 13, "speed_km_per_s": 2.1, "lifetime_ps": 67, "percent_of_heat": 4.0}, {"branch": 1, "at": "q = (0, 0, 1/5)", "equivalent_wavevectors": 2, "frequency_cm-1": 12, "speed_km_per_s": 2.0, "lifetime_ps": 64, "percent_of_heat": 3.3}, {"branch": 1, "at": "q = (0, 1/3, 0)", "equivalent_wavevectors": 2, "frequency_cm-1": 19, "speed_km_per_s": 2.2, "lifetime_ps": 29, "percent_of_heat": 3.2}, {"branch": 1, "at": "q = (0, 1/3, 1/5)", "equivalent_wavevectors": 4, "frequency_cm-1": 17, "speed_km_per_s": 1.8, "lifetime_ps": 29, "percent_of_heat": 3.0}, {"branch": 2, "at": "q = (0, 1/3, 1/5)", "equivalent_wavevectors": 4, "frequency_cm-1": 22, "speed_km_per_s": 2.1, "lifetime_ps": 21, "percent_of_heat": 2.9}, {"branch": 2, "at": "q = (1/9, 0, 0)", "equivalent_wavevectors": 2, "frequency_cm-1": 14, "speed_km_per_s": 2.2, "lifetime_ps": 42, "percent_of_heat": 2.9}], "heat_capacity_weighted_anharmonic_linewidth_percent_of_frequency": 3.6, "cubic_forces_at_classical_thermal_displacements_percent_of_harmonic": 22, "four_phonon_percent_of_heat_carrying_phonons_scattering": 11, "tunnelling_percent_of_conductivity": 23}, "ground_state": {"method": "r²SCAN+rVV10", "program": "dft", "energy_above_hull_meV_per_atom": 0, "magnetic_order": "none"}, "notes_on_the_results": {"notes": ["The conductivity would be 11% higher without four-phonon scattering, and unchanged in the relaxation-time approximation.", "Our own correction for the longest sound waves, which phono3py's mesh samples poorly, gives 15% of the conductivity.", "The grains' walls are taken to scatter every phonon. The conductivity in grains includes 0.21 W/(m K) of tunnelling, which was calculated again with the walls' scattering added to the modes' widths. The values by axis within one grain include tunnelling.", "Tunnelling isn't calculated again for the mean values without four-phonon scattering and with one isotope of each element, but is held at 0.21 W/(m K).", "By the fitted force constants, the lowest optical mode at Γ is 32 cm⁻¹, with 53% of its kinetic energy on Sn (32% on Sn4 and 11% on Sn3), 32% on Ba (32% on Ba2) and 15% on S; and the lowest mode of the waves that double the cell, at q = (0, 1/2, 1/2), is 27 cm⁻¹, with 62% of its kinetic energy on Sn (38% on Sn4 and 15% on Sn3), 22% on Ba (14% on Ba2) and 17% on S. Under 40 cm⁻¹ the fit can be off by tens of cm⁻¹, and can hide a weak instability. A mode can be low because its atoms are heavy, so these shares needn't show which atom is held most loosely.", "A separate calculation of its harmonic spectrum, by frozen waves, found no imaginary mode at its own wavevectors.", "The remaining notes are on the crystal's structure and ground state.", "Learned potentials relaxed some other structures of this formula and put them higher, and DFT didn't calculate them, so one may still be lower."]}, "run_times": {"this_property": ["Drawing of randomly displaced supercells: 4 s on 4 vCPUs (AMD EPYC).", "r²SCAN+rVV10 single point, 74 runs: from 14 s (180 atoms, 1 k-point) to 2.7 min (180 atoms, 2×2×2 k-mesh) on 16 vCPUs, summing to 52 min.", "r²SCAN DFPT permittivity and Born charges with their ground state (36 atoms, 20 k-points, further k-points of its own for the field's response): 2.1 min on 16 vCPUs (AMD EPYC).", "phono3py and FourPhonon, phonon Boltzmann transport with three-phonon scattering and randomly sampled four-phonon processes, after a fit of force constants to given forces (36 atoms, 135 three-phonon q-points): 13 min on 16 vCPUs (AMD EPYC).", "Together these used 18 vCPU-hours."]}}